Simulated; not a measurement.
{"formula": "Au8Zn3Ga2", "space_group": "Cmmm", "property": "orbital make-up of the electronic states", "method": {"name": "r²SCAN, with Löwdin's projections of the states", "program": "our DFT code", "known_error": "In our tests on 61 crystals, our DFT code and VASP agreed within 0.05 eV on a centre and 1 point on a share nine times in ten, but another choice of orbitals often changes a share by 10 to 60% of itself, and typically moves a centre by 0.1 eV, or by 0.3 for an early metal's d and 0.7 for a metal's p."}, "notes": ["Our DFT code projects the states on free atoms' orbitals, made orthogonal by Löwdin's method, and our own script averages over energy, so counts and shares are approximate.", "A shell's centre is the mean energy of the middle 80% of its filled states, over all its element's atoms, and its marks are the means around their 10% and 90% points. Its count includes its share of the bonds, so a formally empty shell has one too.", "In our tests against measurement (in arXiv:1505.05245 and arXiv:2007.11150), r²SCAN put the d states of Zn and Cd 1.6 to 3.2 eV too high.", "Energies are from the Fermi level, and states are counted down to −12 eV, or −17 for Zn 3d, Ga 4s and Ga 4p. A shell may have gaps between its marks, so its centre is a mean and needn't be a level. Weight in a distant band can pull a mark far out, and the centre too.", "Densities of states are of both spins, and are converged to about 5%, except beside narrow peaks and in dips. Those at the Fermi level are averaged over about 0.1 eV, so beside a steep edge they take in its tail.", "These states are calculated without spin–orbit coupling, which would split Au 5d."], "caution": "Some of these results are doubtful; see the notes after them.", "values": {"filled_shells": {"Au 5d": {"electrons_per_atom": 9.7, "centre_eV": -4.74, "lower_mark_eV": -6.5, "upper_mark_eV": -3.3}, "Zn 3d": {"electrons_per_atom": 10.0, "centre_eV": -7.79, "lower_mark_eV": -8.1, "upper_mark_eV": -6.6}, "Ga 4s": {"electrons_per_atom": 1.4, "centre_eV": -7.1, "lower_mark_eV": -9.7, "upper_mark_eV": -1.3}, "Ga 4p": {"electrons_per_atom": 2.7, "centre_eV": -3.97, "lower_mark_eV": -7.3, "upper_mark_eV": -0.6}}, "states_at_the_fermi_level_per_eV_per_atom": 0.28, "mean_states_per_eV_per_atom_in_ranges_from_the_fermi_level": {"−1.5 to 0 eV": 0.32, "−0.3 to 0 eV": 0.28, "0 to 0.3 eV": 0.3, "0 to 1.5 eV": 0.28}, "shares_at_the_fermi_level_percent": {"Ga 4p": 23, "Au 5d": 17, "Ga 4s": 5, "Zn 3d": 1, "the rest": 54}, "states_at_the_fermi_level_per_eV_per_atom_of_its_element": {"Au 5d": 0.078, "Zn 3d": 0.006, "Ga 4s": 0.098, "Ga 4p": 0.41}}, "structure": {"cell": {"a": 8.796, "b": 12.071, "c": 4.362}, "sites": [["Au", "4i", 0, 0.1169, 0], ["Au", "4i", 0, 0.3623, 0], ["Au", "8q", 0.2476, 0.3729, 0.5], ["Zn", "2c", 0.5, 0, 0.5], ["Zn", "4g", 0.2541, 0, 0], ["Ga", "4j", 0, 0.2386, 0.5]], "relaxed_in": "r²SCAN", "starting_structure": "a calculated one from the Alexandria database"}, "ground_state": {"method": "r²SCAN", "program": "our DFT code", "energy_above_hull_meV_per_atom": 52, "magnetic_order": "none"}, "notes_on_the_results": {"notes": ["Within 1.5 eV of the Fermi level the density of states, per eV and atom and averaged over about 0.1 eV, is highest (0.36) at −1.30 eV. Within 1.5 eV of the Fermi level it is lowest (0.25) at +0.60 eV.", "The rest of the states lies in shells that aren't named, such as most elements' outer s, or in no orbital, as between the atoms. At the Fermi level it is so large that the named shells are a poor description. Most metals' empty p shells aren't projected on, so their neighbours' counts and shares take in part of that weight.", "The remaining notes are on the crystal's structure and ground state.", "The crystal's relaxation began in space group P2/m with 13 atoms in the primitive cell, and ended within 0.03 Å of the higher symmetry of space group Cmmm."]}, "run_times": {"this_property": ["Our DFT code, r²SCAN single point with density of states (13 atoms, 200 k-points, 1,500-point k-mesh for the density of states): 2.1 min on 16 vCPUs (Intel Xeon)."]}}